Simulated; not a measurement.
{"formula": "Re3S4Cl", "space_group": "P2_1/c", "property": "electric field gradients and quadrupole couplings", "method": {"name": "r²SCAN", "program": "dft", "known_error": "In our tests on 74 crystals, 83 quadrupole couplings of various elements lay typically 10% from the measured ones, and within 25% four times in five, though small ones can be far off."}, "notes": ["The gradients are for atoms at rest. Vzz is the tensor's principal value of largest size. A coupling is the size of eQVzz/h, for the isotope's tabulated quadrupole moment Q (Stone, IAEA, INDC(NDS)-0833, 2021). A site's number counts its element's sites in the structure's order. The gradients are calculated with harder PAW data than usual, which can change the gradients at elements other than Re by about a tenth.", "Spin–orbit coupling is left out, which can move the gradients at and beside Re. In our tests it moved some heavy elements' by next to nothing, and Bi's in Bi₂Se₃ by over half.", "The remaining notes are on the crystal's structure and ground state.", "The gap in r²SCAN is typically 20 to 30% too narrow, by our tests."], "caution": "Some of these results are doubtful; see the notes after them.", "structure": {"cell": {"a": 6.412, "b": 11.429, "c": 11.141, "beta": 113.22}, "sites": [["Re", "4e", 0.0285, 0.0712, 0.1534], ["Re", "4e", 0.0301, 0.1438, 0.9346], ["Re", "4e", 0.3062, 0.5202, 0.5633], ["S", "4e", 0.2315, 0.716, 0.4793], ["S", "4e", 0.2746, 0.0525, 0.8437], ["S", "4e", 0.2839, 0.5854, 0.7611], ["S", "4e", 0.3391, 0.1776, 0.1413], ["Cl", "4e", 0.0824, 0.1547, 0.3685]], "relaxed_in": "r²SCAN", "starting_structure": "a calculated one from the Materials Project"}, "values": {"sites": {"Re1": {"Vzz_1e21_V_per_m2": 10.9, "asymmetry": 0.76, "Vzz_axis": "towards a neighbouring Cl", "isotope": "187Re", "quadrupole_coupling_size_MHz": 511, "highest_NQR_line_MHz": 141}, "Re2": {"Vzz_1e21_V_per_m2": 11.3, "asymmetry": 0.57, "Vzz_axis": "at 79° to its shortest bond (to S)", "isotope": "187Re", "quadrupole_coupling_size_MHz": 531, "highest_NQR_line_MHz": 151}, "Re3": {"Vzz_1e21_V_per_m2": -11.5, "asymmetry": 0.85, "Vzz_axis": "towards a neighbouring S", "isotope": "187Re", "quadrupole_coupling_size_MHz": 540, "highest_NQR_line_MHz": 146}, "S1": {"Vzz_1e21_V_per_m2": -0.88, "asymmetry": 0.13, "isotope": "33S", "quadrupole_coupling_size_MHz": 1.47, "highest_NQR_line_MHz": 0.739}, "S2": {"Vzz_1e21_V_per_m2": 3.99, "asymmetry": 0.95, "isotope": "33S", "quadrupole_coupling_size_MHz": 6.69, "highest_NQR_line_MHz": 3.81}, "S3": {"Vzz_1e21_V_per_m2": 1.23, "asymmetry": 0.35, "isotope": "33S", "quadrupole_coupling_size_MHz": 2.06, "highest_NQR_line_MHz": 1.05}, "S4": {"Vzz_1e21_V_per_m2": -0.74, "asymmetry": 0.64, "isotope": "33S", "quadrupole_coupling_size_MHz": 1.24, "highest_NQR_line_MHz": 0.659}, "Cl": {"Vzz_1e21_V_per_m2": 17.8, "asymmetry": 0.63, "isotope": "35Cl", "quadrupole_coupling_size_MHz": 35.1, "highest_NQR_line_MHz": 18.7}}}, "ground_state": {"method": "r²SCAN", "program": "dft", "energy_above_hull_meV_per_atom": 0, "magnetic_order": "none"}, "notes_on_the_results": {"notes": ["By Löwdin's projections, Re1's d orbitals hold 5.78 electrons, and dxy + dx²−y² − (dxz + dyz)/2 − dz² is +0.07, with z along the axis of Vzz; Re2's d orbitals hold 5.78 electrons, and dxy + dx²−y² − (dxz + dyz)/2 − dz² is +0.08, with z along the axis of Vzz; Re3's d orbitals hold 5.83 electrons, and dxy + dx²−y² − (dxz + dyz)/2 − dz² is −0.05, with z along the axis of Vzz. These counts move charge from anions to cations, so they compare only between sites with like neighbours, and to about 0.03 electron. A positive imbalance makes Vzz more positive, but uneven p orbitals, which aren't counted, often outweigh it.", "Where the asymmetry is near 1, Vzz's sign and axis say little.", "The remaining notes are on the crystal's structure and ground state.", "Learned potentials relaxed some other structures of this formula and put them higher, and DFT didn't calculate them, so one may still be lower."]}, "run_times": {"this_property": ["r²SCAN single point with electric field gradients (32 atoms, 60 k-points, 800 eV cutoff): 1.8 min on 16 vCPUs (AMD EPYC).", "r²SCAN single point (32 atoms, 60 k-points): 51 s on 16 vCPUs (AMD EPYC).", "Together these used 42 vCPU-minutes."]}}